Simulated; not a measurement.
{"material": "amorphous SiO₂/largely crystalline HfO₂ with an oxide layer of 75% Ac and 25% Ga", "family": "dipole layers between amorphous silica and largely crystalline hafnia", "design": {"dopant": "Ac", "codopant": "Ga", "share": 25}, "added_cations_1e14_per_cm2": {"Ac": 5.44, "Ga": 1.81}, "method": "Learned potentials made this structure. NEP89 quenched the two films, and PET-MAD relaxed them, and then, with every mass set to 25 u, melted the middle of the stack at 5000 K, held it at 3200 K for 4.5 ps, cooled it to 1400 K in 9 ps and then to 100 K, and relaxed it. r²SCAN at 500 eV (PAW, Γ point, dipole correction) then relaxed it for up to 12 steps, towards 0.12 eV/Å. Atoms tagged 0 stayed where the potentials put them, and those tagged 2 moved as one body. The undoped stacks' and crystalline oxides' values were calculated beforehand in the DFT code, with the same PAW files. A threshold shift is the vacuum step of a blank, which is the same stack with a layer of HfO₂, less this stack's.", "check_against_measurements": "This method missed its check: for six elements, differences between mean shifts were 0.32 V off, where 0.25 was allowed and predicting no change gives 0.44. That supports a large change's direction, and not its size. The other quantities are unchecked. No measured shift was compared for Ac. No measured shift was compared for Ga.", "limits": "There is no silicon channel, gate metal or fixed charge, and the layer was put at the interface by hand. The potentials have no explicit long-range electrostatics. PET-MAD's energies favour large dipoles more than r²SCAN's do, so it probably exaggerates differences between layers. The slab's free faces can set its gap. The melt's height is fixed by an assumed volume for each oxide, which the added thickness mostly repeats.", "note": "This is one small glass. Its step scatters from glass to glass by 0.6 to 1.2 V, depending on the layer, so only the mean of many is a prediction. A state's shares are as the DFT code divides it among the atoms, and another division would give other shares.", "zero_of_the_shifts": "The blank only adds HfO₂ to HfO₂, which should shift nothing, yet its vacuum step lies 0.26 ± 0.05 V from that of the stack with no layer, for an unknown cause. So the zero of these shifts is unsure by about that much, and those from the blank were mostly more negative than the measured ones.", "threshold_shift_of_all_cells_V": {"mean": -0.491, "standard_error": 0.072, "cells": 126, "mean_from_the_stack_with_no_layer": -0.238}, "r2SCAN": {"vacuum_step_hafnia_less_silica_eV": -1.011, "slab_gap_eV": 3.804, "highest_filled_state_shares": {"Si": 0.0, "O": 0.92, "Hf": 0.01, "Ac": 0.06, "Ga": 0.0}, "lowest_empty_state_shares": {"Si": 0.0, "O": 0.4, "Hf": 0.57, "Ac": 0.02, "Ga": 0.01}, "threshold_shift_V": -0.362, "largest_force_left_eV_per_angstrom": 0.097, "dopants": {"Ac": {"effective_coordination_number": 5.98, "oxygen_bond_angstrom": 2.554, "share_of_its_oxygens_on_Si": 0.36, "share_of_its_oxygens_on_Hf": 0.68}, "Ga": {"effective_coordination_number": 4.34, "oxygen_bond_angstrom": 1.885, "share_of_its_oxygens_on_Si": 0.62, "share_of_its_oxygens_on_Hf": 0.38}}, "Si_O_Si_bridges": 40, "oxygens_on_one_Si": 15, "O_O_bonds": 0}, "structure_from_the_learned_potentials": {"cell_angstrom": [10.5, 10.5, 29.0], "elements": "Si Si Si O Si O Si O O O O Si Si Si Si O O Si O Si Si O O Si O Si O O Si O O Si O Si O Si Si O Si Si Si O O O O O O O O Si O O O O Si O O O O O O O O O O O O O O O O O O Hf Hf O O O O O O O O O Hf O O O O O O O O Hf O O O Hf O Hf O O Hf O Hf Hf Hf O O O Hf O O Hf Hf O O Hf O O Hf Hf O O O Hf Hf O O Hf Hf O Hf O O O O Hf Hf O O Hf O O O Ac O O O O Ga O O O Ga O Ac Ac O O Ac O Ac Ac", "tags": "10111100011101110101110110100110100001000111000001010100100100000101011121111211211122212221211122121122112222222211222211212111121121211212122111111111111111111111", "positions_angstrom": [[4.839, 7.034, 16.508], [4.583, 10.281, 5.947], [3.743, 5.689, 10.836], [0.716, 0.865, 11.04], [1.125, 7.905, 13.659], [8.358, 3.902, 9.957], [7.96, 3.932, 8.333], [3.571, 0.845, 5.189], [2.392, 4.998, 7.451], [2.966, 0.246, 12.156], [5.93, 7.018, 9.505], [5.719, 7.627, 11.016], [2.43, 1.911, 5.706], [2.309, 0.983, 10.906], [4.611, 2.874, 10.321], [2.978, 0.51, 9.551], [4.439, 0.126, 7.55], [1.768, 3.71, 11.859], [9.932, 1.533, 7.205], [9.066, 3.936, 11.418], [9.809, 10.489, 10.698], [2.496, 5.124, 11.707], [4.771, 2.489, 8.728], [3.752, 9.297, 12.414], [4.689, 4.44, 10.415], [3.667, 1.329, 8.352], [3.205, 6.388, 9.508], [2.744, 3.464, 5.278], [8.448, 7.494, 6.504], [6.142, 7.958, 16.183], [1.366, 6.406, 14.277], [3.612, 7.319, 6.234], [7.61, 3.233, 15.326], [7.721, 10.218, 5.766], [0.664, 5.128, 5.585], [2.115, 6.365, 8.283], [6.062, 6.389, 7.973], [8.505, 2.845, 12.525], [2.249, 4.91, 5.826], [8.604, 1.15, 8.059], [9.87, 1.815, 5.602], [2.74, 2.644, 10.809], [10.288, 9.099, 9.971], [8.992, 6.834, 10.224], [9.361, 3.34, 5.264], [0.924, 1.578, 5.137], [7.606, 2.42, 7.874], [9.434, 7.773, 7.782], [8.337, 8.736, 5.464], [9.988, 7.621, 9.273], [4.711, 6.505, 7.112], [5.382, 1.971, 11.322], [7.852, 10.403, 7.378], [9.04, 0.011, 12.095], [9.651, 4.77, 6.008], [9.295, 4.494, 7.58], [0.763, 6.634, 9.084], [6.132, 10.405, 5.42], [3.072, 6.178, 5.178], [8.684, 5.257, 12.383], [4.128, 8.732, 5.648], [7.008, 7.414, 7.198], [8.808, 6.131, 5.674], [6.715, 4.896, 7.962], [2.352, 7.602, 7.244], [4.821, 9.626, 13.554], [8.712, 0.802, 5.022], [3.48, 7.847, 16.149], [2.51, 1.845, 7.333], [8.975, 0.864, 9.6], [7.054, 7.905, 11.89], [0.224, 3.768, 11.344], [8.629, 1.628, 23.904], [3.701, 6.739, 19.743], [5.364, 10.371, 19.735], [8.753, 5.806, 15.223], [2.675, 10.114, 17.559], [8.598, 3.379, 21.95], [0.164, 6.962, 16.935], [4.599, 3.361, 18.305], [0.944, 8.614, 23.978], [7.506, 2.861, 18.177], [1.667, 4.773, 16.88], [2.275, 5.092, 19.695], [4.753, 5.116, 22.434], [8.632, 8.621, 23.914], [8.596, 10.368, 21.958], [0.184, 9.724, 17.462], [5.873, 3.37, 22.138], [3.383, 1.621, 23.916], [8.602, 6.878, 21.949], [4.512, 1.753, 20.332], [0.628, 6.873, 22.149], [3.131, 3.296, 19.755], [10.332, 3.724, 14.492], [8.206, 7.029, 18.137], [3.384, 8.612, 23.904], [7.342, 6.87, 23.53], [9.988, 1.626, 16.358], [10.009, 5.125, 22.436], [10.08, 5.233, 20.26], [4.456, 8.571, 20.282], [7.337, 3.374, 23.53], [3.35, 6.85, 21.956], [7.966, 7.344, 20.013], [8.578, 0.017, 19.824], [10.009, 8.62, 22.447], [3.343, 10.373, 21.96], [3.344, 3.361, 21.95], [3.382, 5.108, 23.91], [10.009, 1.622, 22.442], [0.942, 1.622, 23.973], [0.939, 5.122, 23.968], [7.34, 10.372, 23.538], [1.667, 8.44, 16.983], [6.986, 9.056, 19.926], [0.621, 3.372, 22.152], [2.094, 10.368, 23.548], [6.193, 8.618, 23.962], [0.622, 10.369, 22.164], [9.075, 3.612, 19.609], [0.279, 5.371, 15.533], [6.188, 5.121, 23.96], [1.013, 8.969, 14.922], [8.629, 5.129, 23.901], [1.204, 1.004, 17.44], [6.067, 3.152, 19.68], [2.041, 7.378, 18.712], [1.725, 2.272, 18.877], [2.092, 6.864, 23.541], [0.75, 5.669, 18.522], [9.707, 1.696, 20.157], [4.752, 1.622, 22.44], [8.248, 0.04, 17.87], [6.19, 1.627, 23.963], [6.945, 1.274, 20.15], [5.082, 1.892, 14.827], [4.76, 8.616, 22.438], [8.046, 1.601, 16.558], [5.868, 10.371, 22.154], [2.134, 1.531, 15.75], [2.093, 3.368, 23.539], [5.874, 6.866, 22.14], [4.723, 4.933, 20.357], [4.684, 8.932, 11.094], [4.482, 10.3, 15.879], [7.73, 0.228, 15.128], [5.501, 0.28, 17.908], [4.982, 5.557, 15.813], [4.724, 6.549, 11.771], [8.57, 4.199, 14.067], [4.878, 6.678, 18.13], [9.503, 8.621, 20.238], [7.388, 4.776, 19.792], [8.753, 7.139, 11.978], [10.171, 7.879, 12.91], [8.617, 8.618, 16.331], [0.302, 1.37, 14.029], [2.041, 2.987, 13.248], [2.467, 8.323, 12.764], [6.708, 0.874, 12.986], [9.715, 4.405, 17.868], [7.188, 5.119, 17.011], [3.601, 3.536, 15.435]]}, "structure_after_r2SCAN": {"cell_angstrom": [10.5, 10.5, 29.0], "elements": "Si Si Si O Si O Si O O O O Si Si Si Si O O Si O Si Si O O Si O Si O O Si O O Si O Si O Si Si O Si Si Si O O O O O O O O Si O O O O Si O O O O O O O O O O O O O O O O O O Hf Hf O O O O O O O O O Hf O O O O O O O O Hf O O O Hf O Hf O O Hf O Hf Hf Hf O O O Hf O O Hf Hf O O Hf O O Hf Hf O O O Hf Hf O O Hf Hf O Hf O O O O Hf Hf O O Hf O O O Ac O O O O Ga O O O Ga O Ac Ac O O Ac O Ac Ac", "tags": "10111100011101110101110110100110100001000111000001010100100100000101011121111211211122212221211122121122112222222211222211212111121121211212122111111111111111111111", "positions_angstrom": [[4.623, 6.689, 16.343], [4.583, 10.281, 5.947], [3.673, 5.652, 10.845], [0.691, 0.849, 10.953], [1.012, 7.713, 13.548], [8.32, 3.875, 9.92], [7.96, 3.932, 8.333], [3.571, 0.845, 5.189], [2.392, 4.998, 7.451], [2.879, 0.125, 12.1], [5.904, 6.972, 9.497], [5.635, 7.58, 10.991], [2.43, 1.911, 5.706], [2.284, 0.945, 10.871], [4.542, 2.863, 10.319], [2.971, 0.481, 9.521], [4.439, 0.126, 7.55], [1.688, 3.637, 11.814], [9.932, 1.533, 7.205], [9.006, 3.852, 11.375], [9.811, 10.434, 10.658], [2.415, 5.055, 11.664], [4.771, 2.489, 8.728], [3.604, 9.128, 12.282], [4.636, 4.426, 10.411], [3.667, 1.329, 8.352], [3.181, 6.389, 9.516], [2.744, 3.464, 5.278], [8.448, 7.494, 6.504], [5.919, 7.62, 16.039], [1.218, 6.181, 14.081], [3.612, 7.319, 6.234], [7.461, 2.884, 15.141], [7.721, 10.218, 5.766], [0.664, 5.128, 5.585], [2.115, 6.365, 8.283], [6.062, 6.389, 7.973], [8.406, 2.715, 12.39], [2.249, 4.91, 5.826], [8.604, 1.15, 8.059], [9.87, 1.815, 5.602], [2.692, 2.609, 10.752], [10.314, 9.056, 9.937], [8.935, 6.804, 10.162], [9.361, 3.34, 5.264], [0.924, 1.578, 5.137], [7.606, 2.42, 7.874], [9.434, 7.773, 7.782], [8.337, 8.736, 5.464], [9.978, 7.586, 9.268], [4.711, 6.505, 7.112], [5.261, 1.943, 11.333], [7.852, 10.403, 7.378], [9.074, -0.095, 12.061], [9.651, 4.77, 6.008], [9.295, 4.494, 7.58], [0.744, 6.595, 9.063], [6.132, 10.405, 5.42], [3.072, 6.178, 5.178], [8.591, 5.156, 12.316], [4.128, 8.732, 5.648], [7.008, 7.414, 7.198], [8.808, 6.131, 5.674], [6.715, 4.896, 7.962], [2.352, 7.602, 7.244], [4.681, 9.325, 13.432], [8.712, 0.802, 5.022], [3.25, 7.496, 16.046], [2.51, 1.845, 7.333], [8.956, 0.818, 9.584], [6.973, 7.866, 11.851], [0.16, 3.708, 11.273], [8.364, 1.202, 23.705], [3.47, 6.326, 19.549], [5.127, 9.953, 19.545], [8.583, 5.522, 15.086], [2.468, 9.772, 17.518], [8.333, 2.952, 21.751], [-0.03, 6.636, 16.772], [4.376, 2.964, 18.098], [0.679, 8.188, 23.779], [7.295, 2.462, 18.004], [1.469, 4.462, 16.691], [2.042, 4.696, 19.498], [4.488, 4.69, 22.235], [8.367, 8.194, 23.715], [8.331, 9.941, 21.759], [-0.037, 9.385, 17.382], [5.608, 2.943, 21.939], [3.118, 1.194, 23.717], [8.336, 6.452, 21.75], [4.267, 1.344, 20.136], [0.363, 6.446, 21.95], [2.909, 2.911, 19.564], [10.179, 3.464, 14.346], [8.019, 6.636, 17.955], [3.119, 8.185, 23.705], [7.077, 6.443, 23.331], [9.811, 1.292, 16.214], [9.744, 4.698, 22.236], [9.839, 4.821, 20.081], [4.223, 8.146, 20.105], [7.072, 2.948, 23.331], [3.084, 6.424, 21.757], [7.729, 6.929, 19.811], [8.354, -0.408, 19.603], [9.744, 8.193, 22.248], [3.078, 9.947, 21.76], [3.079, 2.934, 21.751], [3.117, 4.681, 23.711], [9.744, 1.196, 22.243], [0.677, 1.196, 23.774], [0.674, 4.696, 23.769], [7.075, 9.945, 23.339], [1.459, 8.126, 16.92], [6.753, 8.644, 19.717], [0.356, 2.946, 21.953], [1.828, 9.941, 23.349], [5.928, 8.191, 23.763], [0.357, 9.943, 21.965], [8.856, 3.204, 19.397], [0.142, 5.124, 15.334], [5.923, 4.694, 23.76], [0.959, 8.735, 14.835], [8.364, 4.702, 23.702], [0.993, 0.656, 17.295], [5.848, 2.718, 19.474], [1.812, 7.002, 18.596], [1.458, 1.954, 18.72], [1.827, 6.437, 23.342], [0.516, 5.298, 18.341], [9.467, 1.271, 19.974], [4.487, 1.195, 22.241], [8.015, -0.327, 17.669], [5.925, 1.2, 23.764], [6.708, 0.846, 19.964], [4.998, 1.509, 14.725], [4.495, 8.189, 22.238], [7.871, 1.234, 16.369], [5.603, 9.944, 21.955], [1.983, 1.163, 15.636], [1.828, 2.942, 23.34], [5.609, 6.44, 21.94], [4.478, 4.505, 20.17], [4.559, 8.848, 10.95], [4.22, 9.943, 15.744], [7.676, -0.122, 14.93], [5.316, -0.106, 17.75], [4.792, 5.242, 15.603], [4.656, 6.512, 11.777], [8.413, 3.941, 13.959], [4.669, 6.271, 17.956], [9.267, 8.196, 20.062], [7.155, 4.372, 19.591], [8.639, 7.024, 11.917], [10.03, 7.76, 12.859], [8.395, 8.235, 16.1], [0.155, 1.112, 13.861], [1.947, 2.839, 13.158], [2.294, 8.166, 12.571], [6.538, 0.663, 12.923], [9.513, 4.008, 17.691], [6.966, 4.753, 16.848], [3.46, 3.181, 15.333]]}, "run_times": ["melt and quench of 2 cells with the learned potential PET-MAD, 64 runs (164 atoms): 3,773 to 7,438 s each on 4 vCPUs (AMD EPYC).", "r²SCAN relaxation, 128 runs (164 atoms): 340 to 8,489 s each on 16 vCPUs (AMD EPYC, Intel Xeon).", "HSE06 single point, 4 runs (164 atoms): 819 to 1,460 s each on 16 vCPUs (AMD EPYC)."]}